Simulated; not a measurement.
{"formula": "Ac2GeBr2", "space_group": "P-3m1", "property": "relaxed structure and formation energy", "method": {"name": "r²SCAN+rVV10", "program": "dft", "known_error": "On layered crystals in our tests, it missed measured formation enthalpies by 0.08 eV per atom and volumes by 1.9% on average."}, "notes": ["The values with spin–orbit coupling rest on a further run, with no atom moved. All the others leave it out.", "The hull is built from a list of measured and predicted phases of these elements, in the same method. Most of those were relaxed by a learned potential and then loosely by DFT, which in a few left the potential's cell as it was.", "The formation energy is relative to fcc Ac, diamond Ge and solid Br₂.", "Our list of phases has no other structure of this formula, so none was compared.", "Actinium has no stable isotope, so this crystal is radioactive."], "caution": "Some of these results are doubtful; see the notes after them.", "structure": {"cell": {"a": 4.63, "c": 9.725}, "sites": [["Ac", "2d", "1/3", "2/3", 0.1788], ["Ge", "1a", 0, 0, 0], ["Br", "2d", "1/3", "2/3", 0.6399]], "relaxed_in": "r²SCAN+rVV10", "before_relaxation": {"source": "a calculated one from the Alexandria database", "space_group": "C2/m", "cell": {"a": 8.015, "b": 4.626, "c": 10.671, "beta": 90.52}, "sites": [["Ac", "4i", 0.3312, 0, 0.8358], ["Ge", "2a", 0, 0, 0], ["Br", "4i", 0.3375, 0, 0.3331]]}}, "values": {"formation_energy_eV_per_atom": -1.711, "energy_above_hull_meV_per_atom": 0, "cohesive_energy_eV_per_atom": 4.65, "band_gap_eV": 0.7, "gap_is_direct": false, "least_direct_gap_eV": 0.71, "density_g_per_cm3": 6.31, "volume_Å3_per_atom": 36.11, "magnetic_order": "none", "formation_energy_with_spin_orbit_eV_per_atom": -1.705, "band_gap_with_spin_orbit_eV": 0.64, "least_direct_gap_with_spin_orbit_eV": 0.64, "dimensions_of_bonding": 2, "is_polar": false, "nearest_neighbours_Å": {"Ac–Ge": 3.19, "Ac–Br": 3.2}, "neighbours": {"Ac": "3 Ge at 3.19 Å and 3 Br at 3.20 Å", "Ge": "6 Ac at 3.19 Å [octahedron, angles 87 to 93°]", "Br": "3 Ac at 3.20 Å"}, "lowest_mixture_of_other_formulas": [{"formula": "Ac3Ge2Br", "space_group": "Immm", "share_of_atoms": 0.6, "formation_energy_eV_per_atom": -1.244, "structure_is_from": "Alexandria"}, {"formula": "AcBr3", "space_group": "P6_3/m", "share_of_atoms": 0.4, "formation_energy_eV_per_atom": -2.394, "structure_is_from": "the Materials Project"}], "energy_above_that_mixture_meV_per_atom": -8}, "notes_on_the_results": {"notes": ["DFT reaches this structure both by itself and after a learned potential has taken the relaxation's first steps. No distortion of lower symmetry was looked for, except any that an order of spins or orbitals brings, so the crystal may be unstable against one.", "With a gap as narrow as this crystal's, r²SCAN+rVV10 can put the wrong valley lowest, as it does in Ge.", "The crystal's relaxation began in space group C2/m with 5 atoms in the primitive cell, and ended within 0.03 Å of the higher symmetry of space group P-3m1.", "Through its 3 Br, Ac shares corners with 6 Ac (Ac–Br–Ac 93°). That count leaves out Ge.", "The strongest bonds, judged by their lengths, form layers, and the shortest contact between those is Br–Br at 3.81 Å.", "The relaxed crystal is itself among the listed phases, one built by analogy with a form of Gd₂GeBr₂.", "No moments survive from a start with parallel spins.", "The band gap is indirect, from L to M. The least direct gap lies at M.", "At its size, the gap in r²SCAN+rVV10 is typically 20 to 40% too narrow, by our tests, and can be under half the real one."]}, "run_times": {"relaxation_and_ground_state": ["The learned potential PET-MAD, first guess at the structure, which DFT may not use (5 atoms): 11 s on 4 vCPUs (AMD EPYC).", "r²SCAN+rVV10 single point, 5 runs (5 atoms): from 27 s (64 k-points) to 66 s (50 k-points, spin-polarised) on 4 vCPUs (Intel Xeon), summing to 4.1 min.", "r²SCAN+rVV10 relaxation, 3 runs (5 atoms): from 87 s (50 k-points, 5 steps) to 4.0 min (96 k-points, 12 steps) on 4 vCPUs (Intel Xeon), summing to 8.1 min.", "r²SCAN+rVV10 relaxation (5 atoms, 192 k-points, 9 steps): 1.9 min on 16 vCPUs (Intel Xeon).", "r²SCAN+rVV10 single point with band energies (5 atoms, 120 k-points, bands at 219 k-points): 20 s on 16 vCPUs (Intel Xeon).", "r²SCAN+rVV10 single point with band energies, 2 runs (5 atoms, 120 k-points): 33 s (bands at 30 k-points) and 45 s (bands at 51 k-points) on 4 vCPUs (Intel Xeon).", "r²SCAN+rVV10+SOC single point with band energies (5 atoms, 64 k-points, bands at 10 k-points): 39 s on 16 vCPUs (Intel Xeon).", "Together these used 1.7 vCPU-hours."]}}